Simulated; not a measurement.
{"fragment": "SiCl4", "formula": "SiCl4", "covered_by": "Si*, 8 in the cell, or 5.9 a nm²", "face": "Mo₃Si(110)", "about": "Part of a network of reactions for the thermal atomic layer deposition of Mo3Si on itself. The slab was cut from the crystal at rev-vdW-DF2's lattice (a = 4.891 Å), and is 6.7 Å thick, with its lowest 44% of atoms held and Si outermost. In rev-vdW-DF2 it had the lowest surface energy of 15 endings of 5 low-index faces that aren't polar, each in its smallest cell, at chemical potentials midway between those of the film's equilibria with its two neighbouring solids. In rev-vdW-DF2's tests of this slab with Cl, CO and an adatom, a finer k-mesh than the energies' moved an energy of adsorption by up to 0.008 eV (0.5%), a wider cell (where the site was the same) by 0.005 eV (0.3%), and more held layers by 0.05 eV (3.1%), where the percentages are of those energies' mean size.", "method": "Plane-wave PAW DFT in our DFT code. rev-vdW-DF2 made the structures and vibrations, from starts that learned potentials proposed, and r²SCAN+rVV10, optB88-vdW and RPBE are single points on those structures. optB88-vdW is close kin to rev-vdW-DF2, so their agreement shows little. RPBE has no dispersion, so it binds large fragments too weakly, to the slab and to each other. A star marks what is adsorbed. Energies are electronic, with no zero-point energy unless they say so. PET-MAD ran with D3 dispersion. The slab is Mo48Si24, with its lowest 32 atoms held, in a cell of 1.35 nm² by 27.5 Å, with a dipole correction. Its k-mesh is 2×2 shifted for structures and 3×3 shifted for energies, which are extrapolated from a Gaussian smearing of 0.2 eV. Each energy had a search for lower electronic states. rev-vdW-DF2's also tested for a magnet, and the other methods have spin only where it found one. In a bond or a structure the slab's atoms are marked (s) and the layer's (l), and z is from the slab's highest atom under the layer alone. Atoms count as bonded within 1.22 times the sum of their covalent radii plus 0.1 Å, and hollows of different stacking aren't told apart. Wavenumbers are with the slab held still, so by the reduced mass the stretch of a bond to one of its atoms is too low, by up to about half where that atom is much the lighter. The layer is held still too, so the stretch of a heavy atom's bond to one of its light atoms can be several times too low. The layer serves as the surface. Its atoms stay near their places in the lowest arrangement found in which all touch the slab, and none of the slab's moves by over about 1.8 Å. Each energy is taken against that layer alone. Whatever the equation names is added to the whole layer. Whether such a layer would form, or last at a process's temperature, isn't tested here.", "the_layer_alone_in_rev-vdW-DF2": {"copies_by_their_bonds": {"Si to 3 Mo and 2 Si": 8}, "contacts_of_bonding_length_between_copies": {"Si–Si": 8}}, "known_errors": ["Against 9 binding energies of H, O and small molecules on Ru, Rh and Ir, derived from measurements, the mean absolute error was 0.33 eV (29% of the mean size) in rev-vdW-DF2, 0.49 (43%) in r²SCAN+rVV10, 0.33 (29%) in optB88-vdW and 0.29 (25%) in RPBE. In rev-vdW-DF2, all of them were too strong. RPBE's error is mostly that of NH₃ and two alkanes, which it binds too weakly or not at all. In rev-vdW-DF2, 7 differences between them of over 0.2 eV (0.61 on average) were 25% off, and 100% had the right sign. So rev-vdW-DF2 missed our pass mark (0.2 eV and 25%, with differences under 50% off and 85% right in sign). Trends between faces are barely tested. No measured case had a halogen, a precursor or a large ligand, or was on Mo or a compound.", "That check is of clean faces. Among spectators only two values were checked, water's binding among O on Ru and CO's barrier to burning among O on Rh (with 0.44 of a layer, against the measured 0.5), and the mean absolute error was 0.18 eV (20% of the mean size) in rev-vdW-DF2, 0.33 (37%) in r²SCAN+rVV10, 0.18 (21%) in optB88-vdW and 0.27 (30%) in RPBE. These are too few for a pass.", "A lower arrangement may exist. A fragment that is no step's reactant has seldom had such a start.", "Of 161 random states and tops on covered faces, a search twice as long from another seed found one lower by over 0.1 eV for 29 (18%), by 1.12 eV at most, and only a higher one for 25. It found one for 1 of the 2 that had none.", "In 14 random cases with no spin in the narrower cells, VASP's r²SCAN+rVV10 gave the saddles' heights over their two ends within 0.008 eV of this program's on average (1.0% of their mean size), and 0.04 eV at worst."], "search": "The learned potential PET-MAD relaxed 112 starts, and then 96 changes to the lowest. The starts brought the free molecule down onto the layer, so a lower form may lie behind a barrier. Another learned potential relaxed the lowest again, with more starts. DFT relaxed 5 of the proposed structures.", "reaction": "SiCl4(g) → SiCl4*", "its_energy_eV": {"covered": {"rev-vdW-DF2": -0.41, "r²SCAN+rVV10": -0.42, "optB88-vdW": -0.53, "RPBE": 0.22, "range": "0.75 eV, 190% of their mean size (0.12 eV without RPBE)", "signs": "differ, but only by RPBE's"}, "clean": {"rev-vdW-DF2": -0.43, "r²SCAN+rVV10": -0.47, "optB88-vdW": -0.54, "RPBE": 0.3}}, "rise_from_the_clean_face_eV": {"rev-vdW-DF2": 0.02, "r²SCAN+rVV10": 0.05, "optB88-vdW": 0.01, "RPBE": -0.08, "range": "0.13 eV, of values near zero (0.04 eV without RPBE)", "signs": "differ, but only by RPBE's"}, "in_rev-vdW-DF2": {"bonded": "no bond to the slab", "bonded_on_the_clean_face": "no bond to the slab", "bonds_to_the_slab_Å": "none, and the nearest contact is 3.76 Å", "own_bonds_Å": {"Cl1–Si2": 2.04, "Si2–Cl3": 2.04, "Si2–Cl4": 2.04, "Si2–Cl5": 2.04}, "bader_charge_e": -0.04, "bader_charges_e": {"Cl1": -0.73, "Si2": 2.86, "Cl3": -0.72, "Cl4": -0.72, "Cl5": -0.73}, "work_function_eV": {"the_layer_alone": 4.85, "with_it": 4.79}, "wavenumbers_cm-1": "2 13 16 25 32 36 138 139 205 207 207 395 579 581 593", "structure_Å": "Cl1 0.00 0.00 3.46; Si2 1.67 -0.59 4.47; Cl3 1.17 -1.14 6.36; Cl4 3.00 0.96 4.53; Cl5 2.53 -2.17 3.50"}, "run_times": ["a search for a fragment's layers with the learned potential PET-MAD (104 atoms): 2,033 s on 16 vCPUs (AMD EPYC).", "anneals by molecular dynamics, and relaxations with a learned potential, and not DFT (80 atoms): 95 s on one shared H100.", "relaxations with a learned potential, and not DFT, 2 runs (80 to 85 atoms): 2 to 19 s each on one shared H100.", "rev-vdW-DF2 relaxation of a slab in our DFT code, 9 runs (80 to 85 atoms): 58 to 418 s each on 16 vCPUs (AMD EPYC, Intel Xeon).", "rev-vdW-DF2 single point on a slab in our DFT code, with a search for lower electronic states, 4 runs (80 to 85 atoms): 26 to 584 s each on 16 vCPUs (AMD EPYC, Intel Xeon).", "a search for a fragment's poses with the learned potential PET-MAD (85 atoms): 502 s on 16 vCPUs (AMD EPYC).", "r²SCAN+rVV10 single point on a slab in our DFT code, with a search for lower electronic states, 2 runs (80 to 85 atoms): 199 to 430 s each on 16 vCPUs (AMD EPYC, Intel Xeon).", "optB88-vdW single point on a slab in our DFT code, with a search for lower electronic states, 2 runs (80 to 85 atoms): 64 to 84 s each on 16 vCPUs (AMD EPYC, Intel Xeon).", "RPBE single point on a slab in our DFT code, with a search for lower electronic states, 2 runs (80 to 85 atoms): 87 to 118 s each on 16 vCPUs (Intel Xeon).", "rev-vdW-DF2 force constants of an adsorbate by finite differences in our DFT code (85 atoms): 782 s on 16 vCPUs (Intel Xeon)."]}